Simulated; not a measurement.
{"formula": "CdZnTe2", "space_group": "Cm", "property": "Seebeck coefficient against doping and temperature", "of": {"carriers": "holes"}, "method": {"name": "Boltzmann equation at a constant relaxation time, on r²SCAN's bands with spin–orbit coupling and without rVV10", "program": "The DFT code and BoltzTraP2 26.3.1", "known_error": "In our only tests with gaps over 1 eV in r²SCAN, on three oxides and TiCoSb, whose gaps reach 2.2 eV, it fell short of all 14 measured coefficients, typically by a third."}, "notes": ["BoltzTraP2 interpolated the bands from 190 k-points that symmetry leaves distinct, and misses further points near the edges by about 1 meV.", "Each mass is that of one parabolic band with as many holes and the same conductivity or Seebeck coefficient.", "The values without an axis are for grains of all orientations side by side. In so low a symmetry the axes are the conductivity's principal ones, which are found anew at each doping and temperature.", "While one sign of carrier conducts, the coefficient depends on how the relaxation time changes with energy, and not on its length. The second set of values has scattering in proportion to the density of states, which in doped crystals missed measurements by more, nearly always falling short, and sometimes had the wrong sign.", "Doping only moves the Fermi level in the static crystal's bands, which is crude at 10²¹ per cm³. Phonon drag and polarons are left out, and whether the crystal can be so doped or so heated isn't calculated.", "The remaining notes are on the crystal's structure and ground state.", "The gap in r²SCAN+rVV10 is typically 20 to 30% too narrow, by our tests.", "With spin–orbit coupling a gap in r²SCAN+rVV10 is usually too narrow, so it needn't be nearer the real one than the gap without."], "caution": "Some of these results are doubtful; see the notes after them.", "values": {"net_doping_per_cm3": [1e+18, 1e+19, 1e+20, 1e+21], "seebeck_coefficient_microvolt_per_K": {"300 K": [410, 231, 112, 30], "600 K": [551, 357, 185, 59], "900 K": [619, 423, 236, 84]}, "seebeck_coefficient_with_scattering_by_density_of_states_microvolt_per_K": {"300 K": [304, 129, 59, 13], "600 K": [443, 253, 114, 26], "900 K": [513, 331, 161, 40]}, "seebeck_coefficient_by_axis_microvolt_per_K": {"best conducting": {"300 K": [390, 209, 98, 30], "600 K": [528, 335, 172, 61], "900 K": [604, 409, 226, 90]}, "second": {"300 K": [412, 236, 116, 29], "600 K": [556, 362, 188, 60], "900 K": [623, 426, 238, 84]}, "third": {"300 K": [460, 275, 126, 31], "600 K": [579, 383, 197, 55], "900 K": [633, 436, 243, 79]}}, "conductivity_over_relaxation_time_1e18_per_ohm_m_s": {"300 K": [0.051, 0.47, 3.8, 34], "600 K": [0.041, 0.4, 3.8, 33], "900 K": [0.038, 0.37, 3.6, 32]}, "conductivity_over_relaxation_time_by_axis_1e18_per_ohm_m_s": {"best conducting": {"300 K": [0.077, 0.68, 4.4, 34], "600 K": [0.051, 0.49, 4.2, 34], "900 K": [0.043, 0.42, 4.0, 33]}, "second": {"300 K": [0.047, 0.43, 3.6, 33], "600 K": [0.038, 0.38, 3.6, 33], "900 K": [0.036, 0.36, 3.5, 32]}, "third": {"300 K": [0.03, 0.3, 3.4, 33], "600 K": [0.033, 0.33, 3.4, 32], "900 K": [0.034, 0.34, 3.4, 31]}}, "undoped_seebeck_coefficient_microvolt_per_K": {"600 K": -734, "900 K": -480}, "undoped_seebeck_coefficient_with_scattering_by_density_of_states_microvolt_per_K": {"600 K": -1009, "900 K": -676}, "undoped_seebeck_coefficient_by_axis_microvolt_per_K": {"best conducting": {"600 K": -818, "900 K": -524}, "second": {"600 K": -649, "900 K": -448}, "third": {"600 K": -728, "900 K": -461}}, "undoped_conductivity_over_relaxation_time_1e18_per_ohm_m_s": {"600 K": 2.4e-05, "900 K": 0.0022}, "undoped_conductivity_over_relaxation_time_by_axis_1e18_per_ohm_m_s": {"best conducting": {"600 K": 2.6e-05, "900 K": 0.0024}, "second": {"600 K": 2.4e-05, "900 K": 0.0022}, "third": {"600 K": 2.1e-05, "900 K": 0.002}}, "undoped_carriers_of_each_sign_per_cm3": {"600 K": 91000000000000.0, "900 K": 9300000000000000.0}, "fermi_level_below_the_valence_band_top_eV": {"300 K": [-0.05, 0.01, 0.11, 0.39], "600 K": [-0.18, -0.06, 0.08, 0.39], "900 K": [-0.34, -0.16, 0.04, 0.37]}, "conductivity_mass_in_electron_masses": {"300 K": [0.55, 0.6, 0.74, 0.84], "600 K": [0.69, 0.7, 0.75, 0.85], "900 K": [0.75, 0.75, 0.78, 0.88]}, "seebeck_mass_in_electron_masses": {"300 K": [0.52, 0.58, 0.89, 1.0], "600 K": [0.78, 0.8, 0.91, 1.0], "900 K": [0.89, 0.89, 0.93, 0.98]}, "highest_power_factor_over_relaxation_time_1e10_W_per_m_K2_s": {"300 K": 4.9, "600 K": 15, "900 K": 26}, "doping_at_that_power_factor_per_cm3": {"300 K": 2e+20, "600 K": 3e+20, "900 K": 4e+20}, "seebeck_coefficient_at_that_power_factor_microvolt_per_K": {"300 K": 93, "600 K": 124, "900 K": 135}, "with_a_coefficient_of_at_least_100_microvolt_per_K": {"highest_power_factor_over_relaxation_time_1e10_W_per_m_K2_s": {"300 K": 4.9}, "doping_at_that_power_factor_per_cm3": {"300 K": 1e+20}, "seebeck_coefficient_at_that_power_factor_microvolt_per_K": {"300 K": 101}}, "gap_of_these_bands_eV": 1.2}, "structure": {"cell": {"a": 16.469, "b": 4.433, "c": 7.714, "beta": 117.39}, "sites": [["Cd", "2a", 0, 0, 0], ["Cd", "2a", 0.2414, 0, 0.9093], ["Zn", "2a", 0.4921, 0, 0.4873], ["Zn", "2a", 0.7496, 0, 0.4172], ["Te", "2a", 0.0501, 0, 0.6985], ["Te", "2a", 0.3097, 0, 0.3185], ["Te", "2a", 0.5676, 0, 0.248], ["Te", "2a", 0.8088, 0, 0.7966]], "relaxed_in": "r²SCAN+rVV10", "starting_structure": "a calculated one from the Alexandria database"}, "ground_state": {"method": "r²SCAN+rVV10", "program": "dft", "energy_above_hull_meV_per_atom": 19, "magnetic_order": "none"}, "notes_on_the_results": {"notes": ["The bands have a gap of 1.20 eV, against a gap of 1.44 eV without spin–orbit coupling.", "Within 0.3 eV of their top, the valence bands have maxima at Γ (one valley) and at Γ (one valley, 0.09 eV lower).", "The undoped values hang on the gap, and the coefficient above all on the assumption that electrons and holes have the same relaxation time. At 600 and 900 K they hold only for a perfect crystal, since a real one's defects can outnumber so few carriers. At 600 K the coefficient can be tens of μV/K off, since the sums count no state over 18 kT from the Fermi level. At 300 K the gap is too wide for the sums to give them.", "The highest power factor is sought among the dopings of 10¹⁷ to 10²¹ per cm³ that give the coefficient the carriers' own sign, and leave the Fermi level within 0.5 eV of the gap. At 300 K its coefficient is under 100 μV/K in size, so the carriers' own conduction of heat would leave a poor thermoelectric.", "The remaining notes are on the crystal's structure and ground state.", "Another structure of this formula, one from the Materials Project in space group I-42d, lies 15 meV per atom below the crystal."]}, "run_times": {"this_property": ["r²SCAN single point, 2 runs (8 atoms): 11 s (45 k-points) and 26 s (160 k-points) on 4 vCPUs (AMD EPYC).", "r²SCAN single point with band energies, 2 runs (8 atoms, 45 k-points): 12 s (bands at 5 k-points) and 32 s (bands at 92 k-points) on 4 vCPUs (AMD EPYC).", "r²SCAN+SOC single point with band energies, 4 runs (8 atoms, 45 k-points): from 20 s (bands at 41 k-points) to 33 s (bands at 74 k-points) on 16 vCPUs (AMD EPYC), summing to 1.8 min.", "BoltzTraP2, band interpolation and Boltzmann transport (8 atoms, 16 bands, 190 irreducible k-points): 20 s on 4 vCPUs (AMD EPYC).", "BoltzTraP2, band interpolation and search for valleys (8 atoms, 16 bands, 190 irreducible k-points): 10 s on 4 vCPUs (AMD EPYC).", "Together these used 36 vCPU-minutes."]}}